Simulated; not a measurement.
{"formula": "K3(SeO4)F", "space_group": "I4/mcm", "property": "Seebeck coefficient against doping and temperature", "of": {"carriers": "electrons"}, "method": {"name": "Boltzmann equation at a constant relaxation time, on HSE06's bands with spin–orbit coupling, as our own script fitted them to its levels and r²SCAN's", "program": "The DFT code and BoltzTraP2 26.3.1", "known_error": "In our only tests with gaps over 1 eV in r²SCAN, on three oxides and TiCoSb, whose gaps reach 2.2 eV, it fell short of all 14 measured coefficients, typically by a third."}, "notes": ["BoltzTraP2 interpolated the bands from 108 k-points that symmetry leaves distinct, and misses further points near the edges by about 2 meV.", "Each mass is that of one parabolic band with as many electrons and the same conductivity or Seebeck coefficient.", "The values without an axis are for grains of all orientations side by side.", "While one sign of carrier conducts, the coefficient depends on how the relaxation time changes with energy, and not on its length. The second set of values has scattering in proportion to the density of states, which in doped crystals missed measurements by more, nearly always falling short, and sometimes had the wrong sign.", "The highest power factor is sought among the dopings of 10¹⁷ to 10²¹ per cm³ that give the coefficient the carriers' own sign, and leave the Fermi level within 0.5 eV of the gap.", "Doping only moves the Fermi level in the static crystal's bands, which is crude at 10²¹ per cm³. Phonon drag and polarons are left out, and whether the crystal can be so doped or so heated isn't calculated.", "The remaining notes are on the crystal's structure and ground state.", "The gap in r²SCAN is typically 20 to 30% too narrow, by our tests."], "caution": "Some of these results are doubtful; see the notes after them.", "values": {"net_doping_per_cm3": [1e+18, 1e+19, 1e+20, 1e+21], "seebeck_coefficient_microvolt_per_K": {"300 K": [-425, -233, -81, null], "600 K": [-517, -321, -143, null], "900 K": [-572, -374, -188, -53]}, "seebeck_coefficient_with_scattering_by_density_of_states_microvolt_per_K": {"300 K": [-374, -187, -52, null], "600 K": [-465, -270, -101, null], "900 K": [-517, -321, -138, -11]}, "seebeck_coefficient_by_axis_microvolt_per_K": {"a": {"300 K": [-425, -233, -81, null], "600 K": [-517, -321, -143, null], "900 K": [-572, -374, -188, -54]}, "c": {"300 K": [-426, -234, -81, null], "600 K": [-518, -322, -143, null], "900 K": [-572, -374, -187, -53]}}, "conductivity_over_relaxation_time_1e18_per_ohm_m_s": {"300 K": [0.046, 0.46, 4.4, null], "600 K": [0.044, 0.44, 4.2, null], "900 K": [0.042, 0.42, 4.1, 31]}, "conductivity_over_relaxation_time_by_axis_1e18_per_ohm_m_s": {"a": {"300 K": [0.045, 0.45, 4.2, null], "600 K": [0.043, 0.43, 4.1, null], "900 K": [0.041, 0.41, 3.9, 30]}, "c": {"300 K": [0.049, 0.49, 4.6, null], "600 K": [0.047, 0.47, 4.5, null], "900 K": [0.045, 0.45, 4.3, 33]}}, "fermi_level_above_the_conduction_band_bottom_eV": {"300 K": [-0.06, 0.0, 0.12, null], "600 K": [-0.18, -0.06, 0.1, null], "900 K": [-0.32, -0.14, 0.07, 0.5]}, "conductivity_mass_in_electron_masses": {"300 K": [0.61, 0.61, 0.65, null], "600 K": [0.64, 0.64, 0.67, null], "900 K": [0.67, 0.67, 0.69, 0.91]}, "seebeck_mass_in_electron_masses": {"300 K": [0.59, 0.59, 0.61, null], "600 K": [0.6, 0.6, 0.61, null], "900 K": [0.61, 0.61, 0.62, 0.6]}, "highest_power_factor_over_relaxation_time_1e10_W_per_m_K2_s": {"300 K": 3.1, "600 K": 8.7, "900 K": 15}, "doping_at_that_power_factor_per_cm3": {"300 K": 4e+19, "600 K": 1e+20, "900 K": 2e+20}, "seebeck_coefficient_at_that_power_factor_microvolt_per_K": {"300 K": -130, "600 K": -135, "900 K": -141}, "gap_of_these_bands_eV": 6.21}, "structure": {"cell": {"a": 7.282, "c": 11.429}, "sites": [["K", "4a", 0, 0, 0.25], ["K", "8h", 0.1875, 0.6875, 0], ["Se", "4b", 0, 0.5, 0.25], ["O", "16l", 0.1286, 0.6286, 0.3356], ["F", "4c", 0, 0, 0]], "relaxed_in": "r²SCAN", "starting_structure": "a calculated one from the Materials Project"}, "ground_state": {"method": "r²SCAN", "program": "dft", "energy_above_hull_meV_per_atom": 0, "magnetic_order": "none"}, "notes_on_the_results": {"notes": ["The bands are r²SCAN's, corrected by a fit to HSE06's own levels at 47 k-points. Near the edges the fit misses a point that is left out of it by about 8 meV, on average.", "The bands have a gap of 6.21 eV, against a gap of 4.96 eV in r²SCAN with spin–orbit coupling.", "Within 0.3 eV of their bottom, the conduction bands have minima at Γ (one valley).", "A null Seebeck coefficient at one doping is where the Fermi level would lie over 0.5 eV beyond the gap, which wasn't calculated."]}, "run_times": {"this_property": ["r²SCAN+SOC single point with band energies, 6 runs (18 atoms, 32 k-points): from 8 s (bands at 6 k-points) to 35 s (bands at 56 k-points) on 16 vCPUs, summing to 1.9 min.", "Gaussian-process model of a hybrid's correction to the bands, 4 runs: 1 to 2 s each on 4 vCPUs (Intel Xeon), summing to 6 s.", "HSE06+SOC single point with band energies, 4 runs (18 atoms, 16 k-points, light settings): from 65 s (bands at 9 k-points) to 91 s (bands at 12 k-points) on 16 vCPUs, summing to 5.4 min.", "BoltzTraP2, band interpolation and Boltzmann transport (18 atoms, 14 bands, 108 irreducible k-points): 6 s on 4 vCPUs (Intel Xeon).", "BoltzTraP2, band interpolation and search for valleys (18 atoms, 14 bands, 108 irreducible k-points): 3 s on 4 vCPUs (Intel Xeon).", "Together these used 2.0 vCPU-hours."]}}